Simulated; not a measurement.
{"formula": "CuTe2Se2", "space_group": "C2/c", "property": "band gap", "method": {"name": "HSE06, without phonons or spin–orbit coupling, but for the values that name the coupling", "program": "dft", "known_error": "In our tests HSE06 closed several narrow gaps, of up to 0.3 eV, and an optical one of 0.75 eV. A zero can also be false where the real crystal has a lower symmetry."}, "notes": ["The calculation keeps the crystal's symmetry, so it could miss a gap that needs orbitals or charges to order, or atoms to pair."], "structure": {"cell": {"a": 11.485, "b": 5.239, "c": 8.624, "beta": 89.12}, "sites": [["Cu", "4e", 0, 0.1484, 0.25], ["Te", "8f", 0.1156, 0.453, 0.0715], ["Se", "8f", 0.1441, 0.1481, 0.8272]], "relaxed_in": "r²SCAN+rVV10", "starting_structure": "a calculated one from the Alexandria database"}, "values": {"band_gap_eV": 0.0, "band_gap_with_spin_orbit_eV": 0.0}, "ground_state": {"method": "r²SCAN+rVV10", "program": "dft", "energy_above_hull_meV_per_atom": 78, "band_gap_eV": 0.0, "band_gap_with_spin_orbit_eV": 0.0, "magnetic_order": "none"}, "notes_on_the_results": {"notes": ["When HSE06 is made self-consistent with spin–orbit coupling, there is still no gap."]}, "run_times": {"this_property": ["HSE06 single point with band energies (10 atoms, 75 k-points, bands at 10 k-points): 5.0 min on 16 vCPUs (AMD EPYC).", "HSE06 single point (10 atoms, 75 k-points): 1.7 min on 16 vCPUs (AMD EPYC).", "r²SCAN+SOC single point with band energies (10 atoms, 108 k-points, with a search for the band edges over many further k-points): 46 s on 16 vCPUs (AMD EPYC).", "HSE06+SOC single point with band energies (10 atoms, 75 k-points, bands at 3 k-points): 79 min on 32 vCPUs (AMD EPYC).", "r²SCAN single point (10 atoms, 50 k-points): 11 s on 4 vCPUs (AMD EPYC).", "r²SCAN single point (10 atoms, 360 k-points): 19 s on 16 vCPUs (AMD EPYC).", "r²SCAN single point with band energies (10 atoms, 200 k-points, bands at 239 k-points): 20 s on 16 vCPUs (AMD EPYC).", "Together these used 44 vCPU-hours."]}}